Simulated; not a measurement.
{"formula": "Sc2HfPd5", "space_group": "Pbam", "property": "Bader charges", "method": {"name": "r²SCAN, with Bader's analysis of the density", "program": "our DFT code", "known_error": "In our tests on over 100 crystals, our DFT code's and VASP's mean charges of an element differed by 0.01 e in the median, and by about 0.3 e at most, in perchlorates, where our DFT code's match a calculation with all the electrons."}, "notes": ["Sites are numbered by element in the order of the structure's list, and are given only where an element's atoms differ by 0.05 e or more.", "A Bader charge is not an oxidation state: in a salt it's usually smaller, and in an alloy it also counts how the atoms share the space.", "Our own script averages the atoms' charges, and gives any maximum of the density on a bond between two like atoms of a non-metal or metalloid to those atoms.", "Electrons between the atoms, as in an electride, count as an atom's unless the density has a maximum there.", "The values leave out spin–orbit coupling."], "values": {"mean_charges_e": {"Sc": 1.65, "Hf": 1.73, "Pd": -1.01}, "charges_of_unlike_sites_e": {"Pd1": -1.02, "Pd2": -1.16, "Pd3": -0.84}, "mean_basin_volumes_Å3": {"Sc": 10.4, "Hf": 13.1, "Pd": 20.4}}, "structure": {"cell": {"a": 5.6, "b": 10.814, "c": 4.488}, "sites": [["Sc", "4g", 0.153, 0.3546, 0], ["Hf", "2b", 0, 0, 0.5], ["Pd", "2d", 0, 0.5, 0.5], ["Pd", "4g", 0.1687, 0.1036, 0], ["Pd", "4h", 0.1259, 0.7518, 0.5]], "relaxed_in": "r²SCAN", "starting_structure": "a calculated one from the Alexandria database"}, "ground_state": {"method": "r²SCAN", "program": "our DFT code", "energy_above_hull_meV_per_atom": 52, "magnetic_order": "none"}, "run_times": {"this_property": ["Our DFT code, r²SCAN single point with Bader charges (16 atoms, 336 k-points): 34 s on 16 vCPUs (Intel Xeon)."]}}